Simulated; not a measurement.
{"formula": "Ti4CuGaC2", "space_group": "P-6m2", "property": "plasma frequency and Fermi velocity", "method": {"name": "r²SCAN", "program": "The DFT code and BoltzTraP2 26.3.1", "known_error": "In our tests on 28 metals, its plasma frequencies missed the measured ones by 13% in the median and were mostly too high, most of all in the magnets Fe and FeSn, at 1.7 and 2.6 times the measured."}, "notes": ["BoltzTraP2 interpolated the bands from 364 irreducible k-points. The sums over the Fermi surface are at 300 K, without spin–orbit coupling. The plasma frequency is Drude's, unscreened. All electrons are taken to have one mean free path λ, which isn't calculated. Correlations that make electrons heavier are left out.", "These are the figures of the magnetic order that is given, and can change much with that order."], "caution": "The crystal's structure or ground state is in some doubt; see the notes after the results.", "structure": {"cell": {"a": 3.041, "c": 13.25}, "sites": [["Ti", "2g", 0, 0, 0.3339], ["Ti", "2h", "1/3", "2/3", 0.1579], ["Cu", "1a", 0, 0, 0], ["Ga", "1d", "1/3", "2/3", 0.5], ["C", "2i", "2/3", "1/3", 0.2473]], "relaxed_in": "r²SCAN", "starting_structure": "a calculated one from the Open Quantum Materials Database"}, "values": {"plasma_frequency_eV": 3.42, "rms_fermi_velocity_1e5_m_per_s": 3.4, "resistivity_times_mean_free_path_1e-16_ohm_m2": 15.8, "lowest_plasma_frequency_eV": 2.1, "highest_plasma_frequency_eV": 3.91, "resistivity_times_mean_free_path_along_best_axis_1e-16_ohm_m2": 12.5, "resistivity_times_mean_free_path_along_worst_axis_1e-16_ohm_m2": 33.4, "spin_polarisation_of_current_percent": 16}, "ground_state": {"method": "r²SCAN", "program": "dft", "energy_above_hull_meV_per_atom": 87, "magnetic_order": "ferromagnetic", "kind_of_order_is_decided_in_this_method": false}, "notes_on_the_results": {"notes": ["The plasma frequency is 3.91 eV in the ab plane and 2.10 along c, with a root mean square of 3.42.", "The resistivity times λ is 12.5 × 10⁻¹⁶ Ω m² in the ab plane and 33.4 along c, with a harmonic mean of 15.8.", "The mean plasma frequency is 2.60 eV for the majority spin and 2.22 eV for the minority spin, which add in squares. In these sums the two spins have 0.22 and 0.29 states per eV and atom, with root-mean-square velocities of 3.91 and 2.94 × 10⁵ m/s. With one relaxation time, the current's spin polarisation is 16%, in favour of the majority spin.", "The remaining notes are on the crystal's structure and ground state.", "The magnetic order is undecided, since a rougher run with opposed spins, which are slight within the atomic spheres, ended near or below parallel spins and wasn't followed up. DFT often gives a metal weak moments that the real one lacks, so this one's may not be real."]}, "run_times": {"this_property": ["r²SCAN single point with band energies, 5 runs (8 atoms, 1,024 k-points, spin-polarised): from 15 s (bands at 81 k-points) to 26 s (bands at 320 k-points) on 16 vCPUs (AMD EPYC), summing to 1.7 min.", "BoltzTraP2, band interpolation and Boltzmann transport, 3 runs (8 atoms, 10 bands): from 4 s (81 irreducible k-points) to 6 s (156 irreducible k-points) on 4 vCPUs (AMD EPYC), summing to 15 s.", "Together these used 28 vCPU-minutes."]}}